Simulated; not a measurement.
{"formula": "CsLiPdF6", "space_group": "P312", "property": "relaxed structure and formation energy", "method": {"name": "r²SCAN", "program": "dft", "known_error": "On oxides and halides in our tests, it missed measured formation enthalpies by 0.07 eV per atom and volumes by 1% on average. Its competing phases and elements may have used any of our builds. Put on one zero, their energies agreed within 0.13 meV per atom in nine of ten, but about one magnetic run in fifty ended in another state."}, "notes": ["A learned potential took the relaxation's first steps, and DFT finished it. No distortion of lower symmetry was looked for, except any that an order of spins or orbitals brings, so the crystal may be unstable against one.", "The hull is built from a list of measured and predicted phases of these elements, in the same method. Most of those were relaxed by a learned potential and then loosely by DFT, which in a few left the potential's cell as it was.", "In our tests the cohesive energies of 22 transition metals missed by 0.4 eV per atom on average, and a compound carries its elements' errors in proportion.", "The formation energy is relative to bcc Cs, bcc Li, fcc Pd (ferromagnetic in r²SCAN, unlike the real metal; the moments lower that metal by about 10 meV per Pd atom) and F₂ molecules.", "Our list of phases has no other structure of this formula, so none was compared.", "In our tests on compounds of Rh, Ir, Pd, Pt or Au with oxygen or a halogen, the gap in r²SCAN was typically 30 to 50% narrower than HSE06's, which may itself be too wide."], "structure": {"cell": {"a": 5.223, "c": 6.645}, "sites": [["Cs", "1a", 0, 0, 0], ["Li", "1d", "1/3", "2/3", 0.5], ["Pd", "1f", "2/3", "1/3", 0.5], ["F", "6l", 0.3745, 0.0193, 0.6626]], "relaxed_in": "r²SCAN", "before_relaxation": {"source": "a calculated one from the Alexandria database", "space_group": "P312", "cell": {"a": 5.368, "c": 6.611}, "sites": [["Cs", "1a", 0, 0, 0], ["Li", "1d", "1/3", "2/3", 0.5], ["Pd", "1f", "2/3", "1/3", 0.5], ["F", "6l", 0.3783, 0.0205, 0.6664]]}}, "values": {"formation_energy_eV_per_atom": -2.296, "energy_above_hull_meV_per_atom": 31, "cohesive_energy_eV_per_atom": 3.59, "band_gap_eV": 2.77, "gap_is_direct": false, "least_direct_gap_eV": 2.83, "density_g_per_cm3": 3.81, "volume_Å3_per_atom": 17.45, "magnetic_order": "none", "dimensions_of_bonding": 3, "is_polar": false, "nearest_neighbours_Å": {"Pd–F": 1.92, "Li–F": 2.05, "Cs–F": 2.94}, "neighbours": {"Cs": "6 F at 2.94 Å", "Li": "6 F at 2.05 Å [LiF₆ octahedron, angles 78 to 95°]", "Pd": "6 F at 1.92 Å [PdF₆ octahedron, angles 84 to 93°]", "F": "1 Pd at 1.92 Å, 1 Li at 2.05 Å and 1 Cs at 2.94 Å"}, "shortest_distances_of_other_pairs_Å": {"Li–Pd": 3.02}, "lowest_mixture_of_other_formulas": [{"formula": "Cs2PdF6", "space_group": "Fm-3m", "share_of_atoms": 0.5, "formation_energy_eV_per_atom": -2.358, "structure_is_from": "the Materials Project"}, {"formula": "Li2PdF6", "space_group": "P4_2/mnm", "share_of_atoms": 0.5, "formation_energy_eV_per_atom": -2.296, "structure_is_from": "the Materials Project"}], "energy_above_that_mixture_meV_per_atom": 31}, "notes_on_the_results": {"notes": ["Through its 6 F, Li shares edges with 3 Pd. Through its 6 F, Pd shares edges with 3 Li. That count leaves out Cs.", "No moments survive from a start with parallel spins.", "The band gap is indirect, from M to a point near k = (0.34, 0.33, 0.07). The least direct gap lies at a point near k = (0.54, −0.25, 0.1). Here k is in the reciprocal axes of the conventional cell."]}, "run_times": {"relaxation_and_ground_state": ["The learned potential PET-MAD, first guess at the structure, which DFT may not use (9 atoms): 9 s on 4 vCPUs (AMD EPYC).", "r²SCAN single point, 2 runs (9 atoms): 8 s (294 k-points) and 9 s (81 k-points, spin-polarised) on 4 vCPUs (Intel Xeon).", "r²SCAN relaxation (9 atoms, 81 k-points, 4 steps): 12 s on 4 vCPUs (Intel Xeon).", "r²SCAN single point with band energies, 3 runs (9 atoms, 81 k-points): from 9 s (bands at 30 k-points) to 10 s (bands at 68 k-points) on 4 vCPUs (Intel Xeon), summing to 28 s.", "Together these used 4.4 vCPU-minutes."]}}